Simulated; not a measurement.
{"formula": "Y2ScN3", "space_group": "P-3m1", "property": "point defect", "of": {"defect": "N vacancy", "site": ["N", "2d", "1/3", "2/3", 0.8458]}, "method": {"name": "r²SCAN supercell at one k-point, searched from several starting structures in PBEsol, corrected for its size, and set against HSE06's band edges", "program": "VASP 6.6.1, with our DFT code for the band edges and the permittivity, and pydefect 0.10.1 for the correction", "known_error": "Seven anion vacancies' levels were 0.6 eV from measured ones on average; formation energies were 0.5 eV off for Schottky and Frenkel pairs, nearly all in halides, and a like calculation of neutral oxygen vacancies was 0.8 eV off."}, "caution": "Some of these results are doubtful; see the notes after them.", "structure": {"cell": {"a": 3.373, "c": 8.256}, "sites": [["Y", "2d", "1/3", "2/3", 0.3266], ["Sc", "1a", 0, 0, 0], ["N", "1b", 0, 0, 0.5], ["N", "2d", "1/3", "2/3", 0.8458]], "relaxed_in": "r²SCAN", "starting_structure": "a calculated one from the Open Quantum Materials Database"}, "values": {"host_band_gap_eV": 0.99, "stable_charges": [3, 2, 1], "further_charges_may_be_stable": true, "transition_levels": [{"charges": "+3/+2", "above_valence_band_eV": 0.28, "below_conduction_band_eV": 0.71}, {"charges": "+2/+1", "above_valence_band_eV": null, "below_conduction_band_eV": null}], "formation_energy_with_fermi_level_at_valence_band_top_eV": {"+3": -3.03, "+2": -2.75, "+1": null}, "formation_energy_with_fermi_level_in_mid_gap_eV": -1.75, "growth_for_these_energies": {"favours_the_defect": "most", "chemical_potentials_from_elements_at_0_K_eV": {"N": -3.92}, "in_equilibrium_with": ["the phases into which the crystal would decompose, in its place", "elemental Y", "solid YN from the Materials Project"]}, "opposite_growth": {"chemical_potentials_from_elements_at_0_K_eV": {"N": -1.03}, "in_equilibrium_with": ["the phases into which the crystal would decompose, in its place", "N₂ gas at 1000 K and 1 bar"], "adds_to_formation_energy_eV": 2.89}, "unpaired_electrons": {"+3": 0, "+2": 1}, "capture_of_a_carrier": {"charge_before": 3, "captures": "electron", "zero_phonon_line_eV": 0.71, "relaxation_energy_eV": 0.45, "mean_phonon_energy_meV": 54, "huang_rhys_factor": 8.3, "classical_barrier_to_nonradiative_capture_eV": 0.04, "emission_peak_if_radiative_eV": null, "emission_width_at_300_K_eV": null}}, "ground_state": {"method": "r²SCAN", "program": "our DFT code", "energy_above_hull_meV_per_atom": 51, "magnetic_order": "none"}, "notes_on_the_results": {"notes": ["Its formation energy is below zero at every Fermi level, so either the crystal takes up this defect in bulk, or a competing phase that would limit it isn't listed.", "Charges from +3 to +1 were calculated, in a supercell of 54 atoms whose images lie 10.1 Å apart. There, at one mean-value k-point, away from Γ, VASP relaxed six defect structures with PBEsol, and then, with r²SCAN, the best at each charge that the defect held. A relaxation stops, often at its first step in the second functional, once it is predicted to gain under 4 meV more in the first or 8 meV in the second, and that gain is counted. One that runs out of steps may have up to 50 meV left. The size correction (after Kumagai and Oba) uses a static permittivity of 67 to 70 by axis. Of two sites it is on the one that is lowest at a charge of +3, by 0.28 eV in PBEsol. Its other charges were started only there, and on another site its levels may differ.", "Aligned by the mean electrostatic potential, HSE06's valence-band top lies 0.45 eV below r²SCAN's, and its conduction-band bottom 0.07 eV above r²SCAN's, whose gap is 0.46 eV with the supercell's settings. Unless it is said below, a deep level stays put while those edges move, so its depth changes by that edge's shift.", "The level (+2/+1) isn't given: a further electron may well be held like the one before it, but this method can't show how deeply. It isn't known whether the defect can turn negative.", "At a charge of +3, its 3 nearest Sc (at first 2.33 Å away) move about 0.25 Å outwards, and its 3 nearest Y (at first 2.41 Å away) move about 0.15 Å outwards. At a charge of +2, with one unpaired electron and 74% of the atoms' spin on three Y and three Sc, its 3 nearest Sc (at first 2.33 Å away) move about 0.15 Å outwards, and its 3 nearest Y (at first 2.41 Å away) move about 0.1 Å outwards.", "These energies put the crystal 51 meV per atom above its competing phases of other formulas, so it is taken as level with them, which narrows the chemical potentials' range or fixes them.", "At a charge of +3 the defect can capture an electron from the conduction-band bottom, which frees 0.71 eV. The atoms then move, by 1.3 amu^½ Å in mass-weighted distance, and give 0.45 eV to phonons, so the emission peaks at 0.26 eV. Of that relaxation, 0.24 eV is the correction for the cell's size, mostly for the ions' polarisation beyond it. The motion and its forces are only those within the cell. By the forces that set off that motion, the phonons' mean energy is 54 meV, and so the Huang–Rhys factor is 8.3. That makes the band 0.37 eV wide at half its height in the cold, and 0.42 eV at 300 K. The two states' parabolas cross 0.04 eV up, which is the classical barrier to capture without light. Any error in HSE06's gap passes into these energies. Stiff modes rule the phonons' mean energy, so the Huang–Rhys factor is a lower bound. By these energies so much of what the capture frees goes to phonons that it would hardly give light, so its peak and width are only for information. In our tests in GaN, this method's emission peaks were 0.15 to 0.9 eV too low.", "That near the valence-band top, and at so high a charge, (+3/+2) may not lie in the gap at all, given the error of the correction for the cell's size.", "These further numbers aren't settled. By r²SCAN's own states, at +3, +2 and +1, (+2/+1) lies 0.26 eV inside the conduction band.", "Whether a charge more negative than +1 is stable isn't known, since that turns on an energy that this method can't give.", "These numbers aren't settled, and are only for information. With the Fermi level at the valence-band top, the formation energy came out at −1.76 eV or less at a charge of +1 and −0.77 eV or less at 0. A bound isn't a run's energy, but that of the next charge with a weakly bound carrier added.", "N₂ is taken as no richer than at 1000 K and 1 bar, and all else is at 0 K. No growth is in equilibrium with so unstable a crystal. Its own atoms' chemical potentials are on average 0.05 eV higher than those that are used, and one element's may be many times that, which would shift the formation energies, but not the levels.", "The level (+3/+2) lies inside r²SCAN's own valence band, and would leave the gap if it moved with that edge to HSE06's.", "The remaining notes are on the crystal's structure and ground state.", "In r²SCAN, a gap as narrow as this crystal's is often half the real one, or less."]}, "run_times": {"this_property": ["Our DFT code, r²SCAN single point (6 atoms, 144 k-points): 4 s on 4 vCPUs (Intel Xeon 6975P-C).", "Our DFT code, HSE06 single point with band energies (6 atoms, 243 k-points, bands at 1 k-point): 21 s on 16 vCPUs (AMD EPYC).", "Our DFT code, r²SCAN single point with band energies (6 atoms, 243 k-points, bands at 4 k-points): 7 s on 4 vCPUs (Intel Xeon Platinum 8488C).", "Our DFT code, r²SCAN DFPT Γ-point phonons, permittivity and Born charges with their ground state (6 atoms, 243 k-points, 1,125-point k-mesh for the density and further k-points of its own for the field's response): 87 s on 4 vCPUs (AMD EPYC 9R45).", "pydefect, finite-size charge corrections, 11 runs: 2 s each on 4 vCPUs, summing to 22 s.", "Its runs, timed or not, include those on the perfect crystal, and any on an element, but not those behind its hull of competing phases."]}}